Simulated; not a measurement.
{"formula": "EuBr2", "space_group": "P4/n", "property": "band gap and magnetic moments under pressure", "method": {"name": "r²SCAN+rVV10, from cells of slightly less and more volume with the shape and atoms relaxed, at 0 K", "program": "dft", "known_error": "In our tests of r²SCAN on nine mostly stiff crystals without moments, the gap's dE/d ln V was on average 1.0 eV from the measured one and its dE/dP 7 meV per GPa, though a soft crystal's error per GPa can be many times that, and those tests say nothing of a magnet's slopes."}, "notes": ["The remaining notes are on the crystal's structure and ground state.", "r²SCAN can make the volume of a compound of divalent Eu 5% too small.", "Going by its formulas, the lowest mixture of competing phases holds more trivalent Eu than the crystal does. r²SCAN binds that ion too weakly, and so puts the crystal too low against that mixture, by up to about 40 meV per atom.", "r²SCAN puts europium's filled 4f states too high, so the real gap may be much wider than r²SCAN's.", "r²SCAN+rVV10 can choose the wrong magnetic order, or give one to a crystal that really has none."], "values": {"gap_slope_with_pressure_meV_per_GPa": -111, "gap_slope_with_log_volume_eV": 3.25, "least_direct_gap_slope_with_log_volume_eV": 3.21, "log_moment_slope_with_log_volume": 0.0, "hydrostatic_bulk_modulus_GPa": 29.2}, "structure": {"origin_choice": 2, "cell": {"a": 11.449, "c": 6.991}, "sites": [["Eu", "2c", 0.25, 0.25, 0.1365], ["Eu", "8g", 0.0896, 0.5993, 0.2494], ["Br", "2a", 0.25, 0.75, 0], ["Br", "2b", 0.25, 0.75, 0.5], ["Br", "8g", 0.0392, 0.3415, 0.3723], ["Br", "8g", 0.0417, 0.1618, 0.8896]], "relaxed_in": "r²SCAN+rVV10", "starting_structure": "a calculated one from the Materials Project"}, "ground_state": {"method": "r²SCAN+rVV10", "program": "dft", "energy_above_hull_meV_per_atom": 0, "band_gap_eV": 1.22, "magnetic_order": "ferromagnetic"}, "notes_on_the_results": {"notes": ["With 2% less and more volume (steps of 0.02 in ln V), and the shape and atoms relaxed, in the same magnetic order, the pressure changes by +0.61 and −0.55 GPa, which is a bulk modulus of 29.2 GPa. Each 1% of volume changes a by 0.25% and c by 0.50%.", "The r²SCAN+rVV10 gap changes by −62 meV when squeezed and by +68 meV when stretched, so dE/d ln V is 3.25 eV and dE/dP is −111.3 meV per GPa.", "The least direct gap changes by −62 meV when squeezed and by +67 meV when stretched, so its dE/d ln V is 3.21 eV and its dE/dP is −110.1 meV per GPa.", "The integral of the spin density's size, which is 2.38 μB per atom, changes by 0.00% when squeezed and by 0.00% when stretched, so d ln m/d ln V is 0.00. The net moment doesn't change."]}, "run_times": {"this_property": ["r²SCAN+rVV10 relaxation in a fixed cell, 5 runs (30 atoms, 54 k-points, spin-polarised): from 55 s (2 steps) to 91 s (4 steps) on 16 vCPUs (AMD EPYC), summing to 5.6 min.", "r²SCAN+rVV10 single point with band energies, 3 runs (30 atoms, 54 k-points, bands at 16 k-points, spin-polarised): 44 to 58 s each on 16 vCPUs (AMD EPYC), summing to 2.5 min.", "Together these used 2.2 vCPU-hours."]}}